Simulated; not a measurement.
{"formula": "AuIrS2", "space_group": "R-3m", "property": "elastic stiffness", "method": {"name": "r²SCAN, from the stresses under strains of about 1% with the atoms relaxed, at 0 K", "program": "dft", "known_error": "In our tests of r²SCAN on semiconductors and insulators without moments, the bulk modulus was typically 6% from the measured one (167 crystals), and the shear modulus 4%, mostly too high (57)."}, "notes": ["The constants are the independent ones, in Voigt's notation, with x along a and y in the plane of a and b.", "The first three moduli are a polycrystal's, as Hill's means of Reuss's and Voigt's bounds, and they give the sound speeds and the Debye temperature. The hydrostatic bulk modulus is a single crystal's, in the limit of zero pressure. The minimum conductivity is Cahill's estimate of what vibrations alone would carry in the same solid fully disordered, at high temperature, and isn't the crystal's.", "An elastically stable crystal can still have unstable vibrations.", "The values leave out spin–orbit coupling.", "The remaining notes are on the crystal's structure and ground state.", "The gap in r²SCAN is typically 20 to 30% too narrow, by our tests."], "caution": "Some of these results are doubtful; see the notes after them.", "values": {"bulk_modulus_GPa": 130, "shear_modulus_GPa": 40.7, "young_modulus_GPa": 111, "poisson_ratio": 0.36, "elastically_stable": true, "elastic_constants_GPa": {"C11": 180, "C12": 72.9, "C13": 97.2, "C33": 336, "C44": 20.7, "C14": -3.1}, "density_g_per_cm3": 9.79, "hydrostatic_bulk_modulus_GPa": 123, "bulk_modulus_bounds_GPa": [123, 137], "shear_modulus_bounds_GPa": [33.9, 47.6], "universal_anisotropy_index": 2.1, "bulk_over_shear_modulus": 3.19, "young_moduli_along_x_y_z_GPa": [138, 138, 261], "linear_compressibilities_along_x_y_z_per_TPa": [3.61, 3.61, 0.89], "longitudinal_sound_speed_km_per_s": 4.34, "transverse_sound_speed_km_per_s": 2.04, "mean_sound_speed_km_per_s": 2.3, "debye_temperature_K": 255, "minimum_lattice_thermal_conductivity_W_per_m_K": 0.65}, "structure": {"cell": {"a": 3.582, "c": 20.759}, "sites": [["Au", "3a", 0, 0, 0], ["Ir", "3b", 0, 0, 0.5], ["S", "6c", 0, 0, 0.1109]], "relaxed_in": "r²SCAN", "starting_structure": "a calculated one from the Open Quantum Materials Database"}, "ground_state": {"method": "r²SCAN", "program": "dft", "energy_above_hull_meV_per_atom": 0, "magnetic_order": "none"}, "notes_on_the_results": {"notes": ["The crystal is so anisotropic that its polycrystal's shear modulus, and what follows from that, is only a rough guide."]}, "run_times": {"this_property": ["r²SCAN relaxation in a fixed cell for the elastic constants, 5 runs (4 atoms, 256 k-points, 3 steps): 8 to 16 s each on 4 vCPUs (AMD EPYC), summing to 62 s."]}}